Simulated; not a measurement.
{"formula": "AcBeThN3", "space_group": "P2_1/m", "property": "orbital make-up of the electronic states", "method": {"name": "r²SCAN, with Löwdin's projections of the states", "program": "our DFT code", "known_error": "In our tests on 61 crystals, our DFT code and VASP agreed within 0.05 eV on a centre and 1 point on a share nine times in ten, but another choice of orbitals often changes a share by 10 to 60% of itself, and typically moves a centre by 0.1 eV, or by 0.3 for an early metal's d and 0.7 for a metal's p."}, "notes": ["Our DFT code projects the states on free atoms' orbitals, made orthogonal by Löwdin's method, and our own script averages over energy, so counts and shares are approximate.", "A shell's centre is the mean energy of the middle 80% of its filled states, over all its element's atoms, and its marks are the means around their 10% and 90% points. Its count includes its share of the bonds, so a formally empty shell has one too.", "What a shell has below the lowest energy that is counted, as in the 2s bands of N, O and F, is left out, so its count can be short.", "Energies are from the valence-band top, and states are counted down to −12 eV. A shell may have gaps between its marks, so its centre is a mean and needn't be a level. Weight in a distant band can pull a mark far out, and the centre too.", "The shares of the highest filled and the lowest empty state are means over any states that are degenerate with them. Those within 0.3 eV can differ, since a flatter band nearby can outweigh that state.", "In reality the 5f states of Th are much changed by spin–orbit coupling and by correlation, which are left out, so their figures are only a rough guide.", "The rest of the states lies in shells that aren't named, such as most elements' outer s, or in no orbital, as between the atoms. Most metals' empty p shells aren't projected on, so their neighbours' counts and shares take in part of that weight.", "The d shells of Ac and Th are wide enough to take in part of the neighbours' states, so their weight in the filled states can be too high.", "The f shell of Ac is empty in the free atom, so its count is mixed in from other states, and its weight in the filled states depends much on the projection.", "The f shell of Th is empty in the free atom, so its count is mixed in from other states, and its weight in the filled states depends much on the projection.", "These states are calculated without spin–orbit coupling, which would split Th 5f and Th 6d.", "The remaining notes are on the crystal's structure and ground state.", "With spin–orbit coupling a gap in r²SCAN is usually too narrow, so it needn't be nearer the real one than the gap without."], "structure": {"cell": {"a": 7.162, "b": 3.568, "c": 7.674, "beta": 100.86}, "sites": [["Be", "2e", 0.1041, 0.25, 0.0655], ["Ac", "2e", 0.7188, 0.25, 0.1737], ["Th", "2e", 0.6913, 0.25, 0.6549], ["N", "2e", 0.343, 0.25, 0.1273], ["N", "2e", 0.3481, 0.25, 0.5755], ["N", "2e", 0.9923, 0.25, 0.855]], "relaxed_in": "r²SCAN", "starting_structure": "a calculated one from the Alexandria database"}, "values": {"filled_shells": {"Ac 6d": {"electrons_per_atom": 1.3, "centre_eV": -2.28, "lower_mark_eV": -5.3, "upper_mark_eV": -0.9}, "Ac 5f": {"electrons_per_atom": 0.4, "centre_eV": -1.88, "lower_mark_eV": -6.4, "upper_mark_eV": -0.5}, "Th 6d": {"electrons_per_atom": 1.7, "centre_eV": -2.36, "lower_mark_eV": -5.7, "upper_mark_eV": -1.0}, "Th 5f": {"electrons_per_atom": 0.7, "centre_eV": -1.38, "lower_mark_eV": -4.9, "upper_mark_eV": -0.4}, "N 2p": {"electrons_per_atom": 4.0, "centre_eV": -1.85, "lower_mark_eV": -3.8, "upper_mark_eV": -0.5}}, "shares_within_0.3_eV_of_the_valence_band_top_percent": {"N 2p": 79, "Th 5f": 7, "Ac 5f": 2, "Ac 6d": 2, "Th 6d": 2, "the rest": 7}, "shares_within_0.3_eV_of_the_conduction_band_bottom_percent": {"Ac 6d": 51, "Th 6d": 30, "N 2p": 9, "Ac 5f": 4, "Th 5f": 3, "the rest": 3}, "shares_of_the_highest_filled_state_percent": {"N 2p": 80, "Th 5f": 10, "Ac 5f": 2, "the rest": 8}, "shares_of_the_lowest_empty_state_percent": {"Ac 6d": 52, "Th 6d": 31, "N 2p": 9, "Ac 5f": 3, "Th 5f": 1, "the rest": 3}}, "ground_state": {"method": "r²SCAN", "program": "our DFT code", "energy_above_hull_meV_per_atom": 17, "magnetic_order": "none"}, "notes_on_the_results": {"notes": ["r²SCAN puts the empty f levels of Ac and Th too low, so their share of the lowest empty states can be too high.", "The remaining notes are on the crystal's structure and ground state.", "At its size, the gap in r²SCAN is typically 20 to 40% too narrow, by our tests, and can be under half the real one."]}, "run_times": {"this_property": ["Our DFT code, r²SCAN single point with density of states (12 atoms, 128 k-points, 1,024-point k-mesh for the density of states): 43 s on 16 vCPUs (Intel Xeon)."]}}